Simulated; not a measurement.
{"formula": "Cs2AlF6", "space_group": "Fm-3m", "property": "a calculation that gave no result", "of": {"calculation": "a calculation of field gradients", "settings": {"element": "F", "spin_orbit": false}}, "method": {"name": "a calculation of field gradients, for the crystal as relaxed in r²SCAN", "program": "dft"}, "notes": ["The remaining notes are on the crystal's structure and ground state.", "By the formula's charges, its anions' p bands have holes, which r²SCAN tends to spread too far. A real crystal would probably trap those, on single anions or between two, and so have a wider gap.", "r²SCAN can choose the wrong magnetic order, or give one to a crystal that really has none."], "caution": "The crystal's structure or ground state is in some doubt; see the notes after the results.", "structure": {"cell": {"a": 8.967}, "sites": [["Cs", "8c", 0.25, 0.25, 0.25], ["Al", "4a", 0, 0, 0], ["F", "24e", 0.2004, 0, 0]], "relaxed_in": "r²SCAN", "starting_structure": "a calculated one from the Alexandria database"}, "ground_state": {"method": "r²SCAN", "program": "dft", "energy_above_hull_meV_per_atom": 47, "magnetic_order": "ferromagnetic", "kind_of_order_is_decided_in_this_method": false}, "notes_on_the_results": {"notes": ["The electrons settled in another state when they were calculated again.", "The remaining notes are on the crystal's structure and ground state.", "The magnetic order is undecided, since the lowest states are too close to rank with confidence.", "A distortion to a lower symmetry strains the crystal by up to 0.9% and shifts atoms by up to 0.01 Å, which is averaged out in the structure that is given."]}, "run_times": {"this_calculation": ["r²SCAN single point with electric field gradients (18 atoms, 256 k-points, spin-polarised): 12 s on 16 vCPUs (AMD EPYC)."]}}